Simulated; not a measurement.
{"formula": "Rb3Y2PaS6", "space_group": "C2/m", "property": "magnetic ground state among collinear orders", "method": {"name": "r²SCAN+rVV10", "program": "dft", "known_error": "On compounds of Ce, Yb and the actinides in our tests, it told rightly whether a magnet has a net moment or is an antiferromagnet in 29 of 41, and gave moments to 30 of 43 that have no magnetic order. Its competing phases and elements may have used any of our builds. Put on one zero, their energies agreed within 0.13 meV per atom in nine of ten, but about one magnetic run in fifty ended in another state."}, "notes": ["The moments are spins alone, and a site's is that within a sphere whose radius is about 0.4 of its atom's shortest bond.", "The values with spin–orbit coupling rest on a further run, with no atom moved and the spins started along c. All the others leave it out.", "Few compounds of Pa have been made, so a missing competing phase is likelier than usual.", "A partly filled 5f shell has several states in r²SCAN, and a calculation can end in one that is up to 0.1 eV per atom above the lowest, with another gap and another ranking of the magnetic orders.", "The moments on protactinium are the spins alone, without the orbital moment, which opposes the spin and is usually as large or larger. The real moments on protactinium, and their order, may be quite different, or they may vanish.", "r²SCAN puts the filled 5f levels of protactinium too high and the empty ones too low, which can close a gap.", "r²SCAN+rVV10 can give a metal moments that are too large, or that the real one lacks, and can choose the wrong order."], "caution": "Some of these results are doubtful; see the notes after them.", "values": {"magnetic_order": "antiferromagnetic", "kind_of_order_is_decided_in_this_method": true, "net_moment_μB_per_formula_unit": 0.0, "site_moments_μB": {"Y": [0.06, -0.06], "Pa": [1.05, -1.05]}, "with_spin_orbit": {"sizes_of_spin_moments_μB": {"Pa": 0.94}}, "without_it_on_the_same_k_points": {"sizes_of_spin_moments_μB": {"Pa": 1.06}}, "list_of_orders": [{"order": "the ground state's order (spins opposed in none of the Pa–Pa pairs at 7.01 Å and all at 7.98 Å)", "energy_meV_per_magnetic_atom": -7.9}, {"order": "parallel spins", "energy_meV_per_magnetic_atom": 0}, {"order": "spins opposed in 2/3 of the Pa–Pa pairs at 7.01 Å and all at 7.98 Å", "energy_meV_per_magnetic_atom": 1.9}, {"order": "spins opposed in 2/3 of the Pa–Pa pairs at 7.01 Å and none at 7.98 Å", "energy_meV_per_magnetic_atom": 3.6}]}, "structure": {"cell": {"a": 7.013, "b": 12.146, "c": 7.979, "beta": 107.04}, "sites": [["Rb", "2a", 0, 0, 0], ["Rb", "4g", 0, 0.3326, 0], ["Y", "4h", 0, 0.1665, 0.5], ["Pa", "2d", 0, 0.5, 0.5], ["S", "4i", 0.2325, 0, 0.6968], ["S", "8j", 0.2321, 0.3334, 0.6964]], "relaxed_in": "r²SCAN+rVV10", "starting_structure": "a calculated one from the Alexandria database"}, "ground_state": {"method": "r²SCAN+rVV10", "program": "dft", "energy_above_hull_meV_per_atom": 35}, "notes_on_the_results": {"notes": ["By their coarse meshes of k-points, the list's energies can be several meV off.", "Spins are parallel out to 7.01 Å, and opposed in all of the Pa–Pa pairs at 7.98 Å and in all at 8.95 Å. The spins form alternating (001) layers, 7.6 Å apart. With its spins parallel, the net moment is 1.51 μB per formula unit, which counts the spin outside the spheres too.", "This is the lowest state found from seven collinear starts. The list's distances and energies, per Pa, are from rougher runs with fewer k-points, on the structure relaxed from parallel spins. With the full k-points, and relaxed only where that promised a gain, this state lies 9.1 meV per Pa below parallel spins. Relaxing this order promised next to no gain, so its structure is the one to which the parallel start relaxed. The list leaves out the state without moments, which lies at +362."]}}